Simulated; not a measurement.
{"formula": "Mg2IrAu", "space_group": "P4/mmm", "property": "optical response and colour of a metal", "method": {"name": "r²SCAN", "program": "dft", "known_error": "In our tests on 21 metals, its reflectance near 633 nm missed the measured one by 4 percentage points in the median, but by 19 to 28 in copper, TiN and AuAl₂, and in an earlier test by 38 in VN."}, "notes": ["The spectrum is that of independent particles, without local fields or spin–orbit coupling. The free electrons' damping isn't calculated, but taken as 0.1 eV. The transitions between bands are smeared by 0.1 eV, and their lifetimes, which would smooth peaks and dips, are left out.", "A reflectance is a flat surface's at normal incidence, and the colour is that of its mirror reflection in daylight. They and ε are means over polarisations. The film is free-standing and has that mean ε, and the sunlight is AM1.5G. The sphere is far smaller than the wavelength, and a value for a range is a mean over photon energy.", "r²SCAN puts the filled d bands of Au too high, so any transitions from them begin too low, in a true metal by some tenths of an eV.", "The lowest plasmon is taken as the first energy at which ε₁ rises through zero with an ε₂ under 2, or under 5 if that zero is sharp. The strongest peak of energy loss can lie far higher. Over 8 eV ε₁ often grazes zero, so the plasmon can be many eV wide, and another zero could have counted. Its energy hasn't been tested against measurement."], "caution": "The crystal's structure or ground state is in some doubt; see the notes after the results.", "structure": {"cell": {"a": 4.422, "c": 3.23}, "sites": [["Mg", "2e", 0, 0.5, 0.5], ["Ir", "1a", 0, 0, 0], ["Au", "1c", 0.5, 0.5, 0]], "relaxed_in": "r²SCAN", "starting_structure": "a calculated one from the Alexandria database"}, "values": {"unscreened_plasma_energy_of_free_electrons_eV": 5.92, "least_unscreened_plasma_energy_over_polarisations_eV": 3.44, "polarisation_of_plasmon_and_onset": "across c", "lowest_plasmon_eV": 14.52, "interband_onset_eV": null, "reflectance_percent": {"450 nm": 56, "550 nm": 62, "633 nm": 66, "650 nm": 67}, "permittivity_at_633_nm": {"ε1": -5.3, "ε2": 17}, "interband_ε2": {"0.5 eV": 43, "0.75 eV": 42, "1 eV": 32, "1.25 eV": 24, "1.5 eV": 21, "2 eV": 17, "3 eV": 14, "5 eV": 4.0}, "plasmonic_quality_−ε1/ε2_at_633_nm": 0.31, "colour_CIELAB": {"L*": 83, "a*": 0, "b*": 5, "C*": 5}, "sunlight_absorbed_by_an_opaque_piece_percent": 32, "daylight_through_a_10_nm_film_percent": 25, "width_of_hyperbolic_range_eV": 0.0, "absorption_of_a_small_sphere_in_water_um2_per_um3": {"400 to 700 nm": 18, "700 to 1350 nm": 3.1}, "mean_interband_ε2_from_800_to_2500_nm": 32}, "ground_state": {"method": "r²SCAN", "program": "dft", "energy_above_hull_meV_per_atom": 22, "magnetic_order": "none"}, "notes_on_the_results": {"notes": ["The free electrons' plasma energy is 5.92 eV (6.8 across c and 3.4 along c). The plasmon is given for light polarised across c, where the crystal conducts best. That polarisation's ε₁ first rises through zero at 6.43 eV, but with an ε₂ of 3.1 that is too damped to count as a plasmon. With such a loss a zero counts only if its width is under a fifth of its energy, and this one's width is 3.56 eV. The lowest zero that is sharp, or has little loss, is the plasmon at 14.52 eV.", "For light polarised across c, the ε₂ of the transitions between bands is already over 1 at 0.3 eV, the lowest energy that is looked at, so no onset is given. A clear window, in which it stays under 1 just above the plasmon, is looked for only where the plasmon lies under 5 eV.", "At 633 nm, by axis, ε is −12 + 11i across c and 8.4 + 29i along c. Depending on the polarisation, it reflects 71% across c and 56% along c, a contrast of 15 points.", "The absorption of a small sphere of it in water has no strong, clear peak between 0.5 and 5 eV, but rises to 125 μm² per μm³ by 5 eV. The sphere's plasmon needs ε₁ near −3.5 and a small ε₂.", "From 0.55 eV to 2.52 eV, ε₁ is negative for one polarisation and positive for another, and that is the widest of several such stretches. But to count as hyperbolic it has to be larger in size than ε₂ in both, and no such range is 0.05 eV wide. Within that stretch it comes nearest at 1.03 eV, where ε is −50 + 38i across c and 18 + 25i along c.", "The remaining notes are on the crystal's structure and ground state.", "The crystal lies 22 meV per atom above another structure of this formula, one from Alexandria in space group P4/mmm too but with its atoms arranged differently."]}, "run_times": {"this_property": ["r²SCAN single point with independent-particle optics (4 atoms, 882 k-points, 441-point k-mesh for the optics, 55 bands, k·p interpolation between the k-points): 22 s on 4 vCPUs (AMD EPYC)."]}}